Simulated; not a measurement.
{"fragment": "Ni(EtCp)2", "formula": "NiC14H18", "abbreviations": {"EtCp": "ethylcyclopentadienyl, C7H9"}, "face": "NiAl(100)", "about": "Part of a network of reactions for the thermal atomic layer deposition of NiAl on itself. The slab was cut from the crystal at rev-vdW-DF2's lattice (a = 2.881 Å), and is 8.6 Å thick, with its lowest 57% of atoms held and Al outermost. In rev-vdW-DF2 its surface energy is 26% above that of the lowest face that was tried, (110), at chemical potentials midway between those of the film's equilibria with its two neighbouring solids. In rev-vdW-DF2's tests of this slab with Cl, CO and an adatom, a finer k-mesh than the energies' moved an energy of adsorption by up to 0.02 eV (1.4%), a wider cell (where the site was the same) by 0.007 eV (0.4%), and more held layers by 0.03 eV (1.9%), where the percentages are of those energies' mean size.", "method": "Plane-wave PAW DFT. rev-vdW-DF2 made the structures and vibrations, from starts that learned potentials proposed, and r²SCAN+rVV10, optB88-vdW and RPBE are single points on those structures. optB88-vdW is close kin to rev-vdW-DF2, so their agreement shows little, and RPBE has no dispersion, so it binds large fragments too weakly. A star marks what is adsorbed. Each fragment is alone in its cell on a clean face, where a film that grows is crowded and rough. Energies are electronic, with no zero-point energy unless they say so. The slab is Al72Ni54, with its lowest 72 atoms held, in a cell of 1.49 nm² by 27.5 Å, with a dipole correction. Its k-mesh is 2×2 shifted for structures and 3×3 shifted for energies, which are extrapolated from a Gaussian smearing of 0.2 eV. Each energy had a search for lower electronic states. rev-vdW-DF2's also tested for a magnet, and the other methods have spin only where it found one. Free molecules and solids were relaxed in rev-vdW-DF2 too, in cells and meshes of their own, and each method has one cutoff for them and the slab. Atoms count as bonded within 1.22 times the sum of their covalent radii plus 0.1 Å, and hollows of different stacking aren't told apart. Wavenumbers are with the slab held still, so by the reduced mass the stretch of a bond to one of its atoms is too low, by up to about half where that atom is much the lighter.", "search": "The learned potential PET-MAD relaxed 112 starts, which were made by bringing the free molecule down onto the face, so a form that lies behind a barrier isn't among them. It then tried 96 changes to the lowest. Another learned potential relaxed 144 more starts. DFT relaxed 4 of the proposed structures. Its metal stayed off the slab. ", "known_errors": ["Against 9 binding energies of H, O and small molecules on Ru, Rh and Ir, derived from measurements, the mean absolute error was 0.33 eV (29% of the mean size) in rev-vdW-DF2, 0.49 (43%) in r²SCAN+rVV10, 0.33 (29%) in optB88-vdW and 0.29 (25%) in RPBE. In rev-vdW-DF2, all of them were too strong. RPBE's error is mostly that of NH₃ and two alkanes, which it binds too weakly or not at all. In rev-vdW-DF2, 7 differences between them of over 0.2 eV (0.61 on average) were 25% off, and 100% had the right sign. So rev-vdW-DF2 missed our pass mark (0.2 eV and 25%, with differences under 50% off and 85% right in sign). Trends between faces are barely tested. No measured case had a halogen, a precursor or a large ligand, or was on Mo or a compound.", "In all 26 whole reactions that were checked against tabulated enthalpies (of metal halides, carbonyls and RuO₄), all four methods put the way from the gaseous precursor to the film too far uphill, by a mean 1.6 to 1.9 eV a molecule (47% to 57% of the mean size). Their spread doesn't show this error, and how it's shared among the steps is unknown.", "A random 75 early fragments were searched again, about three times as hard and from another seed. In rev-vdW-DF2 that found a state over 0.1 eV lower (3% of a mean formation energy) in 6 of them, by at most 0.8 eV. The larger ones among them had had about 50 to 65 starts on PET-MAD, where later ones have 112."], "adsorption_energy_eV": {"reaction": "Ni(EtCp)2(g) → Ni(EtCp)2*", "unpaired_electrons_in_the_gas": 2, "rev-vdW-DF2": -2.34, "r²SCAN+rVV10": -2.14, "optB88-vdW": -2.4, "RPBE": -0.67, "range": "1.73 eV, 92% of their mean size (0.26 eV without RPBE)", "signs": "agree"}, "formation_energy_eV": {"reaction": "Ni(solid) + 14 CH4(g) → Ni(EtCp)2* + 19 H2(g)", "rev-vdW-DF2": 12.78, "r²SCAN+rVV10": 14.49, "optB88-vdW": 12.65, "RPBE": 16.33, "range": "3.68 eV, 26% of their mean size (1.84 eV without RPBE)", "signs": "agree"}, "desorption": {"about": "Whole, by detailed balance with an ideal gas, assuming that every collision sticks with no barrier, on 15 sites a nm². It may react sooner. The adsorbate's atoms vibrate harmonically on a rigid slab, with imaginary modes and those under 50 cm⁻¹ raised to that, which understates the entropy of what is loosely bound.", "°C": [200, 300, 400], "rev-vdW-DF2_zero_point_change_on_adsorbing_eV": -0.03, "free_energy_of_adsorption_at_10_Pa_eV": {"rev-vdW-DF2": [-0.78, -0.45, -0.13], "r²SCAN+rVV10": [-0.58, -0.25, 0.08], "optB88-vdW": [-0.84, -0.51, -0.19]}, "log10_rate_constant_per_s": {"rev-vdW-DF2": [-4.6, -0.3, 2.7], "r²SCAN+rVV10": [-2.5, 1.5, 4.2], "optB88-vdW": [-5.2, -0.8, 2.2], "range": [2.7, 2.3, 2.0]}, "unbound_at_this_structure_or_too_weakly_bound_for_a_rate_in": ["RPBE"]}, "in_rev-vdW-DF2": {"bonded": "C to 1 Al (×2)", "bonds_to_the_slab_Å": {"C14–Al(s)": [2.05], "C16–Al(s)": [2.09]}, "own_bonds_Å": {"C2–C6": 1.53, "Ni1–C9": 2.08, "C6–C9": 1.5, "Ni1–C10": 1.92, "C9–C10": 1.45, "Ni1–C12": 2.0, "C10–C12": 1.46, "C12–C14": 1.51, "C9–C16": 1.49, "C14–C16": 1.55, "C18–C22": 1.53, "Ni1–C25": 2.1, "C22–C25": 1.5, "Ni1–C26": 2.13, "C25–C26": 1.45, "Ni1–C28": 2.16, "C26–C28": 1.42, "Ni1–C30": 2.09, "C28–C30": 1.43, "Ni1–C32": 2.09, "C25–C32": 1.43, "C30–C32": 1.44}, "bader_charge_e": -1.42, "bader_charges_e": {"Ni1": 0.56, "C2": 0.02, "C6": 0.05, "C9": -0.09, "C10": -0.28, "C12": -0.23, "C14": -0.57, "C16": -0.54, "C18": 0.03, "C22": 0.07, "C25": -0.09, "C26": -0.12, "C28": -0.1, "C30": -0.12, "C32": -0.12}, "work_function_eV": {"clean": 4.24, "with_it": 3.92}, "largest_move_of_a_slab_atom_Å": 0.14, "wavenumbers_cm-1": "26 36 40 51 64 74 105 106 123 145 152 184 194 218 219 237 263 278 312 348 362 413 419 456 496 557 569 580 588 597 624 733 739 750 755 758 773 784 821 823 825 853 862 887 911 937 961 964 983 1009 1016 1030 1032 1039 1044 1049 1055 1108 1142 1182 1194 1215 1218 1233 1247 1273 1294 1324 1338 1350 1353 1360 1362 1390 1402 1424 1438 1440 1447 1450 1460 2785 2906 2912 2920 2934 2936 2945 2958 2964 2988 3007 3009 3014 3037 3121 3130 3135 3149", "poses_and_their_eV_above_it_on_the_structures_mesh": [["C to 1 Al (×2)", 0.0], ["C to 1 Al (×3)", 0.0], ["C to 1 Al (×2)", 0.05]], "structure_Å": "Ni1 0.00 0.00 4.17; C2 1.70 -3.03 3.64; H3 1.02 -2.87 4.49; H4 1.13 -3.50 2.83; H5 2.47 -3.75 3.96; C6 2.34 -1.72 3.19; H7 3.03 -1.93 2.34; H8 3.00 -1.31 3.98; C9 1.39 -0.64 2.76; C10 -0.02 -0.81 2.44; H11 -0.62 -1.73 2.45; C12 -0.50 0.56 2.32; H13 -1.57 0.82 2.26; C14 0.61 1.51 1.96; H15 0.64 2.38 2.64; C16 1.87 0.61 2.11; H17 2.70 1.10 2.63; C18 -1.97 3.24 4.37; H19 -1.87 2.79 3.38; H20 -2.11 4.33 4.23; H21 -2.90 2.85 4.83; C22 -0.75 2.96 5.25; H23 -0.87 3.49 6.21; H24 0.15 3.39 4.78; C25 -0.49 1.51 5.54; C26 -1.47 0.45 5.64; H27 -2.54 0.55 5.45; C28 -0.81 -0.75 6.03; H29 -1.27 -1.72 6.18; C30 0.59 -0.45 6.13; H31 1.37 -1.16 6.39; C32 0.77 0.94 5.86; H33 1.72 1.48 5.89; Al(s) 0.44 2.25 0.06; Al(s) 2.47 0.25 0.14"}, "run_times": ["a search for a fragment's poses with the learned potential PET-MAD (159 atoms): 1,637 s on 16 vCPUs (Intel Xeon).", "relaxations with a learned potential, and not DFT (159 atoms): 46 s on one shared H100.", "rev-vdW-DF2 relaxation of a slab, 5 runs (126 to 159 atoms): 69 to 685 s each on 16 vCPUs (AMD EPYC, Intel Xeon).", "rev-vdW-DF2 single point on a slab, with a search for lower electronic states, 3 runs (126 to 159 atoms): 41 to 1,338 s each on 16 vCPUs (AMD EPYC, Intel Xeon).", "r²SCAN+rVV10 single point on a slab, with a search for lower electronic states, 2 runs (126 to 159 atoms): 311 to 332 s each on 16 vCPUs (AMD EPYC, Intel Xeon).", "optB88-vdW single point on a slab, with a search for lower electronic states, 2 runs (126 to 159 atoms): 106 to 259 s each on 16 vCPUs (AMD EPYC, Intel Xeon).", "RPBE single point on a slab, with a search for lower electronic states, 2 runs (126 to 159 atoms): 138 to 196 s each on 16 vCPUs (AMD EPYC, Intel Xeon).", "rev-vdW-DF2 force constants of an adsorbate by finite differences in the DFT code, 6 runs (159 atoms): 996 to 2,857 s each on 16 vCPUs (AMD EPYC, Intel Xeon)."]}